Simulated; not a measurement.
{"formula": "LuCd2SbO6", "space_group": "R3", "property": "electric field gradients and quadrupole couplings", "method": {"name": "r²SCAN", "program": "dft", "known_error": "In our tests on 74 crystals, 83 quadrupole couplings of various elements lay typically 10% from the measured ones, and within 25% four times in five, though small ones can be far off."}, "notes": ["The gradients are for atoms at rest. Vzz is the tensor's principal value of largest size. A coupling is the size of eQVzz/h, for the isotope's tabulated quadrupole moment Q (Stone, IAEA, INDC(NDS)-0833, 2021). A site's number counts its element's sites in the structure's order.", "Spin–orbit coupling is left out, which can move the gradients at and beside Lu and Sb. In our tests it moved some heavy elements' by next to nothing, and Bi's in Bi₂Se₃ by over half.", "The remaining notes are on the crystal's structure and ground state.", "The gap of an oxide of Zn, Cd, In or tetravalent Sn in r²SCAN is often half the real one."], "values": {"sites": {"Lu": {"Vzz_1e21_V_per_m2": 2.18, "asymmetry": 0.0, "isotope": "175Lu", "quadrupole_coupling_size_MHz": 184, "highest_NQR_line_MHz": 39.3}, "Cd1": {"Vzz_1e21_V_per_m2": 13.0, "asymmetry": 0.0}, "Cd2": {"Vzz_1e21_V_per_m2": 9.45, "asymmetry": 0.0}, "Sb": {"Vzz_1e21_V_per_m2": 0.26, "asymmetry": 0.0, "Vzz_axis": "along c", "isotope": "121Sb", "quadrupole_coupling_size_MHz": 3.37, "highest_NQR_line_MHz": 1.01}, "O1": {"Vzz_1e21_V_per_m2": 6.05, "asymmetry": 0.72, "isotope": "17O", "quadrupole_coupling_size_MHz": 3.75, "highest_NQR_line_MHz": 1.04}, "O2": {"Vzz_1e21_V_per_m2": 7.74, "asymmetry": 0.55, "isotope": "17O", "quadrupole_coupling_size_MHz": 4.79, "highest_NQR_line_MHz": 1.37}}}, "structure": {"cell": {"a": 5.567, "c": 14.372}, "sites": [["Lu", "3a", 0, 0, 0], ["Cd", "3a", 0, 0, 0.2251], ["Cd", "3a", 0, 0, 0.7291], ["Sb", "3a", 0, 0, 0.5044], ["O", "9b", 0.0331, 0.6296, 0.2574], ["O", "9b", 0.0606, 0.3414, 0.0982]], "relaxed_in": "r²SCAN", "starting_structure": "a guess, made by putting other elements into another crystal's structure, and relaxing or resizing it with learned potentials"}, "ground_state": {"method": "r²SCAN", "program": "dft", "energy_above_hull_meV_per_atom": 0, "magnetic_order": "none"}, "notes_on_the_results": {"notes": ["By Löwdin's projections, Sb's p orbital along the axis of Vzz holds 0.61 electrons, and the two across it 0.61 each on average. These counts move charge from anions to cations, so they compare only between sites with like neighbours, and to about 0.03 electron. In our tests an imbalance of under 0.2 electron followed the gradient poorly."]}, "run_times": {"this_property": ["r²SCAN single point with electric field gradients (10 atoms, 7×7×7 k-mesh): 31 s on 4 vCPUs (Intel Xeon).", "r²SCAN single point (10 atoms, 7×7×7 k-mesh): 40 s on 4 vCPUs (Intel Xeon).", "Together these used 4.7 vCPU-minutes."]}}